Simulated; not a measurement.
{"formula": "Cd2Sn2SbP3", "space_group": "C2", "property": "point defect", "of": {"defect": "Cd vacancy"}, "method": {"name": "r²SCAN+rVV10 supercell at one k-point, searched from several starting structures in PBEsol, corrected for its size, and set against HSE06's band edges", "program": "VASP 6.6.1, with our DFT code for the band edges and the permittivity, and pydefect 0.10.1 for the correction"}, "caution": "Some of these results are doubtful; see the notes after them.", "values": {"host_band_gap_eV": 0.8, "stable_charges": [0, -2], "further_charges_may_be_stable": true, "transition_levels": [{"charges": "0/-2", "above_valence_band_eV": 0.58, "below_conduction_band_eV": 0.23}], "formation_energy_with_fermi_level_at_valence_band_top_eV": {"+2": 2.07, "+1": 1.8, "0": 1.74, "-1": 2.59, "-2": 2.89}, "formation_energy_with_fermi_level_in_mid_gap_eV": 1.74, "growth_for_these_energies": {"favours_the_defect": "most", "chemical_potentials_from_elements_at_0_K_eV": {"Cd": -0.2}, "in_equilibrium_with": ["the phases into which the crystal would decompose, in its place", "elemental Sb", "solid CdSnSb₂ from the Materials Project", "solid SnSb from the Materials Project"]}, "opposite_growth": {"chemical_potentials_from_elements_at_0_K_eV": {"Cd": -0.11}, "in_equilibrium_with": ["the phases into which the crystal would decompose, in its place", "elemental Sn", "solid CdSnSb₂ from the Materials Project", "solid CdSb from the Materials Project"], "adds_to_formation_energy_eV": 0.08}, "capture_of_a_carrier": {"charge_before": -1, "captures": "electron", "zero_phonon_line_eV": 0.5, "relaxation_energy_eV": 0.15, "mean_phonon_energy_meV": 21, "huang_rhys_factor": 7.1, "classical_barrier_to_nonradiative_capture_eV": 0.22, "emission_peak_if_radiative_eV": 0.36, "emission_width_at_300_K_eV": 0.21}}, "structure": {"cell": {"a": 13.273, "b": 6.029, "c": 6.097, "beta": 116.65}, "sites": [["Cd", "4c", 0.1358, 0, 0.8632], ["Sn", "4c", 0.1286, 0.5332, 0.3909], ["Sb", "2a", 0, 0.2603, 0], ["P", "2b", 0, 0.7672, 0.5], ["P", "4c", 0.2505, 0.2739, 0.7393]], "relaxed_in": "r²SCAN+rVV10", "starting_structure": "a calculated one from the Open Quantum Materials Database"}, "ground_state": {"method": "r²SCAN+rVV10", "program": "our DFT code", "energy_above_hull_meV_per_atom": 25, "magnetic_order": "none"}, "notes_on_the_results": {"notes": ["Charges from +2 to −2 were calculated, in a supercell of 48 atoms whose images lie 11.3 Å apart. There, at one mean-value k-point, away from Γ, VASP relaxed 31 defect structures with PBEsol, and then, with r²SCAN+rVV10, the best at each charge that the defect held. A relaxation stops, often at its first step in the second functional, once it is predicted to gain under 4 meV more in the first or 8 meV in the second, and that gain is counted. One that runs out of steps may have up to 50 meV left. The size correction (after Kumagai and Oba) uses a static permittivity of 13.3 to 14.7 by axis, from our DFT code's perturbation theory with r²SCAN. That functional gives this crystal a direct gap of only 0.48 eV, so the permittivity is a rough one, from a coarse k-mesh that avoids the points of high symmetry.", "Aligned by the mean electrostatic potential, HSE06's valence-band top lies 0.21 eV below r²SCAN+rVV10's, and its conduction-band bottom 0.14 eV above r²SCAN+rVV10's, whose gap is 0.45 eV with the supercell's settings. These values leave out spin–orbit coupling, which narrows the ground state's gap by 0.05 eV. Unless it is said below, a deep level stays put while those edges move, so its depth changes by that edge's shift.", "The level (0/−2) takes more than one electron at once (negative U), and there the charge −1 lies 0.28 eV higher. No positive state was found to be stable in the gap (though the crossing (+1/0) lies only 0.06 eV inside the valence band).", "At a charge of −2, its 3 nearest P (at first 2.56 to 2.59 Å away) move about 0.2 Å inwards, and its nearest Sb (at first 2.78 Å away) moves about 0.65 Å inwards. At a charge of 0, one Sb atom nearby moves 2.1 Å, into the empty site, and then has 3 P at 2.66 to 2.70 Å.", "These energies put the crystal 25 meV per atom above its competing phases of other formulas, which is within the functional's error, so it is taken as level with them, which narrows the chemical potentials' range or fixes them.", "At a charge of −1 the defect can capture an electron from the conduction-band bottom, which frees 0.50 eV. The atoms then move, by 2.9 amu^½ Å in mass-weighted distance, and give 0.15 eV to phonons, so the emission peaks at 0.36 eV. Of that relaxation, 0.02 eV is the correction for the cell's size, mostly for the ions' polarisation beyond it. The motion and its forces are only those within the cell. By the forces that set off that motion, the phonons' mean energy is 21 meV, and so the Huang–Rhys factor is 7.1. That makes the band 0.13 eV wide at half its height in the cold, and 0.21 eV at 300 K. The two states' parabolas cross 0.22 eV up, which is the classical barrier to capture without light. Any error in HSE06's gap passes into these energies. This capture is at the level (−1/−2), 0.30 eV above the valence-band top and 0.50 eV below the conduction-band bottom. That isn't among the levels above, since the state at a charge of −1 misses being stable by 0.28 eV where it comes nearest. In that state, with one unpaired electron and 42% of the atoms' spin on one Sb and one P, its 3 nearest P (at first 2.56 to 2.59 Å away) move about 0.2 Å inwards, and its nearest Sb (at first 2.78 Å away) moves about 0.8 Å inwards. Stiff modes rule the phonons' mean energy, so the Huang–Rhys factor is a lower bound. In our tests in GaN, this method's emission peaks were 0.15 to 0.9 eV too low.", "At a charge of 0 or above, the vacancy's holes can bond the anions around it in many ways. So further starting structures brought those anions together, or moved one towards the empty site. The most promising new structures, if any, were also relaxed in r²SCAN+rVV10, and count where it finds them clearly lower. A still lower one isn't ruled out. That near the conduction-band bottom, and at so high a charge, (0/−2) may not lie in the gap at all, given the error of the correction for the cell's size.", "With the Fermi level at the valence-band top, Sn on Cd's site and a distant vacancy of Sn together cost 0.8 eV less, so there this vacancy may turn into such a pair.", "At a charge of +2 and +1, where it isn't stable, the last carriers may be the band's own, which only so small a cell holds near the defect. At a charge of 0 it has in effect become Sb on Cd's site beside a vacancy of Sb. No barrier to that change was calculated, so a plain vacancy may persist, with other levels. Only the nearest neighbours are listed, so longer bonds may be left out.", "The remaining notes are on the crystal's structure and ground state.", "In r²SCAN+rVV10, a gap as narrow as this crystal's is often half the real one, or less."], "on_the_method": {"known_error": "This sort of defect wasn't checked systematically, but donors' levels deeper than 0.1 eV were 0.4 eV from measured ones on average, and anion vacancies' 0.6 eV; formation energies were 0.5 eV off for Schottky and Frenkel pairs, nearly all in halides, and a like calculation of neutral oxygen vacancies was 0.8 eV off."}}, "run_times": {"this_property": ["Our DFT code, r²SCAN single point, 2 runs (8 atoms): 21 s (50 k-points) and 29 s (200 k-points) on 4 vCPUs.", "Our DFT code, r²SCAN single point with band energies, 2 runs (8 atoms, 120 k-points): 11 s (bands at 5 k-points) and 71 s (bands at 180 k-points) on 4 vCPUs.", "Our DFT code, HSE06 single point with band energies (8 atoms, 75 k-points, bands at 1 k-point): 83 s on 16 vCPUs (AMD EPYC).", "Our DFT code, r²SCAN single point with band energies (8 atoms, 5×5×5 k-mesh, bands at 4 k-points): 10 s on 4 vCPUs (AMD EPYC 9R45).", "Our DFT code, r²SCAN DFPT permittivity and Born charges with their ground state (8 atoms, 48 k-points): 8.2 min on 4 vCPUs (Intel Xeon Platinum 8488C).", "Our DFT code, r²SCAN DFPT Γ-point phonons with their ground state (8 atoms, 48 k-points): 40 min on 4 vCPUs (Intel Xeon 6975P-C).", "pydefect, finite-size charge corrections, 26 runs: 2 to 3 s each on 4 vCPUs (AMD EPYC), summing to 53 s.", "Its runs, timed or not, include those on the perfect crystal, and any on an element, but not those behind its hull of competing phases."]}}